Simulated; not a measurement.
{"formula": "NaNpMo2O8", "space_group": "I-4", "property": "orbital make-up of the electronic states", "method": {"name": "r²SCAN+U (U = 1 eV on Np and 2.7 eV on Mo), with Löwdin's projections of the states", "program": "dft", "known_error": "We haven't tested it with a U on an f shell, and without a U another choice of orbitals often changes a share by 10 to 60% of itself, and typically moves a centre by 0.1 eV, or by 0.3 for an early metal's d and 0.7 for a metal's p."}, "notes": ["The DFT code projects the states on free atoms' orbitals, made orthogonal by Löwdin's method, and our own script averages over energy, so counts and shares are approximate.", "A shell's centre is the mean energy of the middle 80% of its filled states, over all its element's atoms, and its marks are the means around their 10% and 90% points. Its count includes its share of the bonds, so a formally empty shell has one too.", "What a shell has below the lowest energy that is counted, as in the 2s bands of N, O and F, is left out, so its count can be short.", "Energies are from the valence-band top, and states are counted down to −12 eV. A shell may have gaps between its marks, so its centre is a mean and needn't be a level. Weight in a distant band can pull a mark far out, and the centre too.", "The U lowers the filled states of the shell that it acts on and raises the empty ones, so these figures depend on its size.", "In reality the 5f states of Np are much changed by spin–orbit coupling and by correlation, which are left out, so their figures are only a rough guide.", "The shares of the highest filled and the lowest empty state are means over any states that are degenerate with them. Those within 0.3 eV can differ, since a flatter band nearby can outweigh that state.", "The rest of the states lies in shells that aren't named, such as most elements' outer s, or in no orbital, as between the atoms. Most metals' empty p shells aren't projected on, so their neighbours' counts and shares take in part of that weight.", "The d shell of Np is wide enough to take in part of the neighbours' states, so its weight in the filled states can be too high.", "The remaining notes are on the crystal's structure and ground state.", "The ground state's moments on neptunium are the spins alone, without the orbital moments that spin–orbit coupling brings. The real moments on neptunium, and their order, may be quite different, or they may vanish.", "With spin–orbit coupling a gap in r²SCAN+U is usually too narrow, so it needn't be nearer the real one than the gap without.", "r²SCAN+U can choose the wrong magnetic order, or give one to a crystal that really has none."], "caution": "The crystal's structure or ground state is in some doubt; see the notes after the results.", "values": {"filled_shells": {"Np 6d": {"electrons_per_atom": 1.1, "centre_eV": -5.63, "lower_mark_eV": -7.1, "upper_mark_eV": -3.6}, "Np 5f": {"electrons_per_atom": 4.1, "centre_eV": -0.26, "lower_mark_eV": -2.3, "upper_mark_eV": -0.1}, "Mo 4d": {"electrons_per_atom": 3.4, "centre_eV": -6.35, "lower_mark_eV": -7.1, "upper_mark_eV": -5.0}, "O 2p": {"electrons_per_atom": 4.8, "centre_eV": -4.67, "lower_mark_eV": -6.8, "upper_mark_eV": -3.0}}, "shares_within_0.3_eV_of_the_valence_band_top_percent": {"Np 5f": 91, "O 2p": 5, "Mo 4d": 3, "Np 6d": 1, "the rest": 1}, "shares_within_0.3_eV_of_the_conduction_band_bottom_percent": {"Mo 4d": 57, "O 2p": 25, "Np 6d": 8, "Np 5f": 3, "the rest": 7}, "shares_of_the_highest_filled_state_percent": {"Np 5f": 91, "O 2p": 8, "Np 6d": 1, "the rest": 1}, "shares_of_the_lowest_empty_state_percent": {"Mo 4d": 60, "O 2p": 20, "Np 6d": 11, "the rest": 8}, "other_spins_edge_below_the_valence_band_top_eV": 2.71, "other_spins_edge_above_the_conduction_band_bottom_eV": 0.24, "top_and_bottom_have_opposite_spins": false}, "structure": {"cell": {"a": 5.297, "c": 11.482}, "sites": [["Na", "2a", 0, 0, 0], ["Np", "2c", 0, 0.5, 0.25], ["Mo", "2b", 0, 0, 0.5], ["Mo", "2d", 0, 0.5, 0.75], ["O", "8g", 0.1444, 0.2373, 0.4129], ["O", "8g", 0.1534, 0.74, 0.8323]], "relaxed_in": "r²SCAN+U (U = 1 eV on Np and 2.7 eV on Mo)", "starting_structure": "a calculated one from the Open Quantum Materials Database"}, "ground_state": {"method": "r²SCAN+U", "program": "dft", "energy_above_hull_meV_per_atom": 3, "magnetic_order": "ferromagnetic"}, "notes_on_the_results": {"notes": ["The remaining notes are on the crystal's structure and ground state.", "An order of the f orbitals strains the crystal by up to 0.4% and shifts atoms by up to 0.02 Å, which is averaged out in the structure that is given.", "The electrons with a U may settle in several states, and this is the lowest that a search found in this cell."]}, "run_times": {"this_property": ["r²SCAN+U single point with density of states (12 atoms, 6×6×6 k-mesh, 12×12×12 k-mesh for the density of states, spin-polarised): 2.4 min on 16 vCPUs (Intel Xeon)."]}}